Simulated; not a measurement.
{"material": "amorphous Si₅₃Ca₂₃B₁₆Y₈ oxynitride with 39% N", "nominal_atomic_percent": {"B": 6.72, "Ca": 9.66, "N": 22.62, "O": 35.38, "Si": 22.26, "Y": 3.36}, "how_its_cells_were_made": "The learned potential PET-MAD-S 1.6 cooled 6 melts of about 100 atoms (starting temperature 4200 to 4400 K) at 120 K/ps, with its pressure corrected to DFT's, to 45% of their starting temperature, and then to 300 K in a few ps. VASP, in r²SCAN+rVV10 without spin, then relaxed each glass's atoms and volume at 0 K. Springs kept the hot anions from pairing. So fast a quench leaves more disorder than a real glass has, and the composition may really crystallise or unmix.", "caution": "Some of these results are doubtful; see the notes after them.", "cell": "Number 1 of 6. One cell's values scatter about the glass's.", "atoms_in_the_cell": {"B": 7, "Ca": 9, "N": 22, "O": 35, "Si": 22, "Y": 3}, "structure": {"method": "A learned potential's quench, last relaxed in r²SCAN+rVV10 by our DFT code.", "cubic_cell_side_angstrom": 10.806, "positions_angstrom": {"B": [[0.09, 0.09, 4.91], [10.62, 5.35, 8.73], [6.19, 3.37, 0.48], [5.32, 3.22, 6.96], [6.95, 5.99, 4.1], [3.97, 0.74, 3.13], [5.96, 8.02, 3.03]], "Ca": [[7.55, 0.97, 9.2], [5.12, 9.91, 0.2], [10.34, 9.56, 7.21], [2.85, 4.87, 6.74], [2.78, 1.27, 5.87], [6.42, 2.8, 4.14], [8.65, 4.39, 2.01], [7.74, 5.27, 9.44], [0.16, 2.54, 7.43]], "N": [[2.64, 9.36, 0.19], [2.22, 3.64, 4.62], [6.25, 6.59, 3.0], [1.19, 5.15, 8.6], [10.3, 0.89, 3.78], [4.25, 8.69, 8.77], [3.53, 9.04, 5.97], [0.82, 10.36, 1.84], [10.79, 9.41, 4.65], [5.26, 2.45, 8.03], [0.39, 5.76, 4.3], [6.22, 4.62, 0.99], [1.5, 7.55, 2.19], [5.22, 4.07, 5.9], [6.96, 6.54, 5.43], [8.01, 9.3, 5.01], [6.17, 8.59, 6.85], [10.12, 3.37, 5.14], [0.58, 0.56, 6.13], [8.91, 9.76, 2.35], [2.7, 6.82, 10.26], [1.93, 4.95, 0.72]], "O": [[6.37, 8.77, 1.94], [6.37, 2.25, 10.77], [9.83, 1.6, 9.22], [4.32, 1.97, 3.8], [9.76, 4.71, 7.9], [9.59, 1.19, 1.02], [9.44, 7.45, 3.51], [0.07, 8.35, 0.05], [4.04, 6.5, 1.74], [10.21, 6.14, 1.52], [7.29, 4.85, 7.34], [5.27, 8.62, 4.05], [2.53, 2.79, 7.56], [2.61, 2.77, 2.08], [8.98, 7.54, 6.83], [8.03, 1.44, 5.28], [8.13, 10.69, 7.33], [7.58, 4.8, 4.01], [3.05, 0.04, 3.8], [8.34, 2.54, 3.07], [9.91, 6.2, 9.7], [9.13, 3.63, 10.79], [3.46, 1.7, 10.01], [4.88, 6.31, 7.3], [5.88, 10.79, 5.51], [3.35, 0.28, 7.74], [4.39, 0.49, 1.88], [7.35, 10.1, 10.79], [3.59, 4.26, 9.33], [1.85, 8.84, 8.3], [6.5, 7.11, 9.23], [8.4, 7.69, 0.54], [4.56, 4.37, 3.09], [0.25, 3.72, 2.59], [0.8, 2.54, 0.26]], "Si": [[9.96, 2.27, 10.67], [5.49, 7.67, 8.17], [2.33, 5.19, 9.8], [1.22, 8.97, 1.06], [7.84, 9.13, 1.16], [0.6, 4.07, 4.23], [3.24, 9.55, 7.56], [7.53, 10.78, 5.84], [5.17, 9.26, 5.59], [7.61, 8.02, 6.12], [9.28, 2.12, 4.31], [2.79, 8.36, 9.63], [1.33, 3.58, 1.41], [10.1, 0.2, 2.21], [9.87, 7.11, 0.22], [0.02, 6.7, 2.98], [5.28, 5.49, 2.1], [9.29, 9.04, 3.9], [6.06, 5.45, 6.51], [3.68, 2.64, 8.73], [3.37, 3.31, 3.48], [2.53, 6.5, 1.14]], "Y": [[2.45, 0.82, 0.75], [9.1, 5.38, 5.93], [2.09, 9.01, 4.17]]}}, "density": {"method": "The volume that VASP's r²SCAN+rVV10 gave after the learned potential's quench.", "known_error": "It was 4% from the measured density (root mean square) in 45 oxide glasses and dense films.", "g_per_cm3": 2.88}, "thermal_conductivity": {"method": "Calculated by the harmonic theory of Allen and Feldman, in r²SCAN+rVV10 without spin, by our plane-wave PAW DFT code. That relaxed the cell's atoms again at its volume, to 0.003 eV/Å, and found its force constants by perturbation theory, at 500 eV and Γ. They were interpolated to 4×4×4 wavevectors, with the long-ranged forces of the Born charges. A mode's diffusivity sums its couplings to the others by the heat flux, and we gave that sum's delta function a Gaussian's standard deviation of 1.5 meV, which is four spacings of the lower half of the modes. The modes have Bose–Einstein statistics, and the structure is frozen at every temperature. Anharmonicity, the long free paths of sound waves, any electrons' heat and a film's interfaces are left out.", "known_error": "It usually reads low, and it failed its check on films. For about 55 bulk oxide glasses at room temperature, it gave a median 0.8 of the measured value, and 0.65 to 1.1 for eight in ten. About a quarter of those were measured as diffusivities, which we multiplied by our own heat capacities. For 19 oxide and nitride films the median was 0.8 too, but that range was 0.5 to 1.6, and it predicted the changes between one laboratory's films no better than assuming none. In–Zn and In–Ga–Zn oxides read 0.45 to 0.75, and no oxide of Hf or Zr could be checked. Other temperatures are nearly unchecked, and the cold values can be much lower still, as Si₃N₄'s was at 100 K.", "at_300_k_w_per_m_k": 0.8, "along_x_y_and_z_at_300_k_w_per_m_k": [0.757, 0.841, 0.803], "by_temperature_w_per_m_k": {"100 K": 0.412, "150 K": 0.567, "200 K": 0.672, "250 K": 0.746, "300 K": 0.8, "400 K": 0.873, "500 K": 0.917, "600 K": 0.946}}, "dielectric_response": {"method": "Perturbation theory in r²SCAN+rVV10 by our DFT code, on a shifted 2×2×2 mesh, with the ions' part from the harmonic modes at Γ. One soft mode can dominate that part in a cell.", "known_error": "These weren't themselves checked against measurements. In 356 oxide cells both constants were a median 2% above those of a method in VASP, whose static constant erred by about 25% against measured oxides. That one was 1.6 to 1.8 times too high for five of nine films with much La or Zr, and only 0.4 to 0.6 of the four highest measured constants, those of Nb₂O₅, SrTa₂O₆, LaLuO₃ and a bismuth borate.", "electronic_dielectric_constant": 3.14, "static_dielectric_constant": 9.46, "mean_born_charges_e": {"B": 1.86, "Ca": 2.43, "N": -2.21, "O": -1.89, "Si": 3.15, "Y": 3.55}}, "notes_on_the_results": {"caution": ["In this cell, as last relaxed in r²SCAN+rVV10 by our DFT code, boron has only two neighbours within 2 Å at 2 of 7 sites. The learned potential's fast quench often leaves such atoms, which a real glass needn't have. In r²SCAN+rVV10, cells with them typically have a harmonic mode at 1,800 to 2,100 cm⁻¹, which cells without them lack."]}, "run_times": ["r²SCAN+rVV10 relaxation, perturbation theory with a field and Allen–Feldman sums in our DFT code (98 atoms): 439 s on 16 vCPUs (AMD EPYC)."]}